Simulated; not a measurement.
{"series": "dissociative adsorption, as the site's atoms change (reaction: B₂H₆(g) → BH₃* + BH₃(g); crystal: Si; face: (001)-2×1 with rebonded SB steps; cover of the other sites: H; site: two neighbouring rebonded atoms at a step's foot)", "what_changes": "the site's atoms", "about": "These values are gathered from the members' own records, and the series may have further members that aren't given here. A pair of members is compared in the methods that have both. The methods disagree on it if two put it in opposite orders, each by more than any stated margin, and it's otherwise too close to tell if one is within that margin. Signs are counted likewise. A percentage is null where the mean size is within the margin. Agreement between methods doesn't show that they're right.", "quantities": [{"quantity": "the adsorption energy, in eV", "methods_and_checks": ["Plane-wave PAW DFT on slabs in the DFT code, with no zero-point terms. A learned potential proposed the structures, r²SCAN+rVV10 converged them, and any other method is a single point on those. This sort of step missed our check against measurements. Against 3 measured activation energies of hydrides' and HCl's sticking on Si(001) and Ge(001), with zero-point terms added and the lowest of our mechanisms for each, r²SCAN+rVV10 was off by 0.33 eV on average (98% of their mean size), and too low in each. On the same structures the error was 0.26 eV (77%) in HSE06-D3(BJ), 0.21 eV (62%) in rev-vdW-DF2, 0.19 eV (57%) in RPBE. An apparent activation energy of sticking is only a rough measure of the saddle's energy from the gas. RPBE has no dispersion term, so can put a state that dispersion binds, as it does a large adsorbed molecule, far too high. The methods' agreement is therefore also counted without it."], "members": [{"member": "at two neighbouring rebonded atoms at a step's foot (bare Ge and bare Ge)", "note": "Its own record lists a doubt.", "r²SCAN+rVV10": -0.23, "HSE06-D3(BJ)": -0.31, "rev-vdW-DF2": -0.29, "RPBE": 0.11}, {"member": "at two neighbouring rebonded atoms at a step's foot (bare Si and bare Ge)", "note": "Its own record lists a doubt.", "r²SCAN+rVV10": -0.28, "HSE06-D3(BJ)": -0.38, "rev-vdW-DF2": -0.5, "RPBE": -0.02}, {"member": "at two neighbouring rebonded atoms at a step's foot (bare Si and bare Si)", "note": "Its own record lists a doubt.", "r²SCAN+rVV10": -0.22, "HSE06-D3(BJ)": -0.29, "rev-vdW-DF2": -0.26, "RPBE": 0.1}], "agreement": {"margin": 0.03, "all methods but RPBE": {"on_each_member's_sign": {"agree": 3, "disagree": 0}, "on_each_pair's_order": {"agree": 2, "disagree": 0, "too_close_to_tell": 1}}, "all methods": {"on_each_member's_sign": {"agree": 0, "disagree": 2, "too_close_to_tell": 1}, "on_each_pair's_order": {"agree": 2, "disagree": 0, "too_close_to_tell": 1}}, "HSE06-D3(BJ) against r²SCAN+rVV10": {"on_each_member's_sign": {"agree": 3, "disagree": 0}, "on_each_pair's_order": {"agree": 2, "disagree": 0, "too_close_to_tell": 1}, "mean_difference": -0.0833, "mean_absolute_difference_as_percent_of_the_mean_size": 34.2, "mean_absolute_difference_in_changes_between_members_as_percent_of_their_mean_size": 50.0}, "rev-vdW-DF2 against r²SCAN+rVV10": {"on_each_member's_sign": {"agree": 3, "disagree": 0}, "on_each_pair's_order": {"agree": 2, "disagree": 0, "too_close_to_tell": 1}, "mean_difference": -0.107, "mean_absolute_difference_as_percent_of_the_mean_size": 43.8, "mean_absolute_difference_in_changes_between_members_as_percent_of_their_mean_size": 300.0}, "RPBE against r²SCAN+rVV10": {"on_each_member's_sign": {"agree": 0, "disagree": 2, "too_close_to_tell": 1}, "on_each_pair's_order": {"agree": 2, "disagree": 0, "too_close_to_tell": 1}, "mean_difference": 0.307, "mean_absolute_difference_as_percent_of_the_mean_size": 126.0, "mean_absolute_difference_in_changes_between_members_as_percent_of_their_mean_size": 133.3}}}, {"quantity": "the reaction energy, in eV", "methods_and_checks": ["Plane-wave PAW DFT on slabs in the DFT code, with no zero-point terms. A learned potential proposed the structures, r²SCAN+rVV10 converged them, and any other method is a single point on those. This sort of step missed our check against measurements. Against 3 measured activation energies of hydrides' and HCl's sticking on Si(001) and Ge(001), with zero-point terms added and the lowest of our mechanisms for each, r²SCAN+rVV10 was off by 0.33 eV on average (98% of their mean size), and too low in each. On the same structures the error was 0.26 eV (77%) in HSE06-D3(BJ), 0.21 eV (62%) in rev-vdW-DF2, 0.19 eV (57%) in RPBE. An apparent activation energy of sticking is only a rough measure of the saddle's energy from the gas. RPBE has no dispersion term, so can put a state that dispersion binds, as it does a large adsorbed molecule, far too high. The methods' agreement is therefore also counted without it."], "members": [{"member": "at two neighbouring rebonded atoms at a step's foot (bare Ge and bare Ge)", "note": "Its own record lists a doubt.", "r²SCAN+rVV10": 0.76, "HSE06-D3(BJ)": 0.75, "rev-vdW-DF2": 0.65, "RPBE": 0.87}, {"member": "at two neighbouring rebonded atoms at a step's foot (bare Si and bare Ge)", "note": "Its own record lists a doubt.", "r²SCAN+rVV10": 0.57, "HSE06-D3(BJ)": 0.56, "rev-vdW-DF2": 0.43, "RPBE": 0.65}, {"member": "at two neighbouring rebonded atoms at a step's foot (bare Si and bare Si)", "note": "Other bonds changed too, so its value isn't this step's."}], "agreement": {"margin": 0.03, "all methods but RPBE": {"on_each_member's_sign": {"agree": 2, "disagree": 0}, "on_each_pair's_order": {"agree": 1, "disagree": 0}}, "all methods": {"on_each_member's_sign": {"agree": 2, "disagree": 0}, "on_each_pair's_order": {"agree": 1, "disagree": 0}}, "HSE06-D3(BJ) against r²SCAN+rVV10": {"on_each_member's_sign": {"agree": 2, "disagree": 0}, "on_each_pair's_order": {"agree": 1, "disagree": 0}, "mean_difference": -0.01, "mean_absolute_difference_as_percent_of_the_mean_size": 1.5, "mean_absolute_difference_in_changes_between_members_as_percent_of_their_mean_size": 0.0}, "rev-vdW-DF2 against r²SCAN+rVV10": {"on_each_member's_sign": {"agree": 2, "disagree": 0}, "on_each_pair's_order": {"agree": 1, "disagree": 0}, "mean_difference": -0.125, "mean_absolute_difference_as_percent_of_the_mean_size": 18.8, "mean_absolute_difference_in_changes_between_members_as_percent_of_their_mean_size": 15.8}, "RPBE against r²SCAN+rVV10": {"on_each_member's_sign": {"agree": 2, "disagree": 0}, "on_each_pair's_order": {"agree": 1, "disagree": 0}, "mean_difference": 0.095, "mean_absolute_difference_as_percent_of_the_mean_size": 14.3, "mean_absolute_difference_in_changes_between_members_as_percent_of_their_mean_size": 15.8}}}]}